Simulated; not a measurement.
{"formula": "C10H13N3O7", "space_group": "P2_1", "property": "refractive index and optical absorption", "method": {"name": "r²SCAN+rVV10 by independent particles, moved to HSE06's gap, without excitons, local fields, phonons or spin–orbit coupling", "program": "dft", "known_error": "In our tests on three crystals of molecules or rare-gas atoms the refractive index was 6 to 9% too high, partly because their relaxed cells are denser than the measured ones."}, "notes": ["Local fields, which are strong in a molecule or a molecular ion, would lower the index most along its bonds, and can halve the birefringence, though they hardly changed a carbonate's.", "The onsets rest on HSE06's gap, which is too narrow in such crystals, and leave out excitons, which lower a real edge and so take back much of that error, or reverse it. In our two tests, that gap lay 0.3 and 0.4 eV above the measured edge of absorption.", "Coordinates of k are in the reciprocal axes of the conventional cell.", "The remaining notes are on the crystal's structure and ground state.", "In a crystal of molecules, the gap in r²SCAN+rVV10 was typically 35 to 45% narrower than by G₀W₀ in our tests."], "caution": "Some of these results are doubtful; see the notes after them.", "values": {"refractive_index_at_long_wavelengths": 1.66, "electronic_permittivity": 2.76, "refractive_index_at_589_nm": 1.7, "refractive_index_at_589_nm_by_polarisation": {"along b": 1.58, "at 32° from a": 1.65, "at 25° from c": 1.85}, "birefringence_at_long_wavelengths": 0.225, "birefringence_at_589_nm": 0.266, "abbe_number": 23, "onset_of_direct_absorption_at_1_per_μm_eV": 3.89, "onset_above_band_gap_eV": 0.01, "onset_of_direct_absorption_at_10_per_μm_eV": 4.4, "direct_absorption_at_589_nm_per_μm": 0, "efficiency_of_an_ideal_solar_cell_0.5_μm_thick_by_direct_absorption_percent": 0.1}, "structure": {"cell": {"a": 5.351, "b": 8.046, "c": 14.919, "beta": 96.64}, "sites": [["C", "2a", 0.0026, 0.0152, 0.1944], ["C", "2a", 0.0162, 0.938, 0.0385], ["C", "2a", 0.0965, 0.4286, 0.8826], ["C", "2a", 0.0755, 0.9234, 0.3557], ["C", "2a", 0.1122, 0.5, 0.7188], ["C", "2a", 0.1062, 0.7378, 0.3451], ["C", "2a", 0.2161, 0.1147, 0.1911], ["C", "2a", 0.2294, 0.0359, 0.0377], ["C", "2a", 0.2548, 0.5306, 0.2533], ["C", "2a", 0.3312, 0.1258, 0.1129], ["H", "2a", -0.0041, 0.5792, 0.54], ["H", "2a", 0.0566, 0.371, 1.0218], ["H", "2a", 0.1172, 0.8954, 0.4956], ["H", "2a", 0.1835, 0.4105, 0.5482], ["H", "2a", 0.1611, 0.6235, 0.6954], ["H", "2a", 0.0847, 0.4618, 0.2624], ["H", "2a", 0.2631, 0.3527, 0.8803], ["H", "2a", 0.2579, 0.9818, 0.3541], ["H", "2a", 0.2855, 0.4267, 0.7283], ["H", "2a", 0.2932, 0.1824, 0.2509], ["H", "2a", 0.4133, 0.4825, 0.2984], ["H", "2a", 0.2961, 0.5275, 0.1838], ["H", "2a", 0.4966, 0.2019, 0.1095], ["O", "2a", 0.032, 0.6354, 0.3953], ["O", "2a", 0.2676, 0.9588, 0.8908], ["O", "2a", 0.2203, 0.7047, 0.2729], ["O", "2a", 0.2608, 0.2517, 0.4112], ["O", "2a", 0.3334, 0.7791, 0.5821], ["O", "2a", 0.4753, 0.3478, 0.5327], ["O", "2a", 0.471, 0.6414, 0.046], ["N", "2a", -0.0022, 0.9547, 0.4459], ["N", "2a", 0.3498, 0.0456, 0.9554], ["N", "2a", 0.4659, 0.2915, 0.4531]], "relaxed_in": "r²SCAN+rVV10", "starting_structure": "a measured one from the Crystallography Open Database"}, "ground_state": {"method": "r²SCAN+rVV10", "program": "dft", "energy_above_hull_meV_per_atom": 411, "magnetic_order": "none"}, "notes_on_the_results": {"notes": ["Every transition is moved up by 1.27 eV, which makes the least direct gap 3.89 eV, as in HSE06. That is also its band gap, to within 0.02 eV.", "The transition across r²SCAN+rVV10's least direct gap, at the zone-boundary point k = (0, 0, 0.5), is weak: its Kane energy 2|p|²/m is 0.04 eV, as a mean over polarisations. The first transition at that point whose mean Kane energy is 1 eV or more lies 2.95 eV higher.", "Some polarisation reaches 1 per μm at 3.89 eV, but from 4.10 to 4.34 eV none does, and only at 4.40 eV do they all. The first polarisation lies at 13° from c and the last along b, 90° apart. In between, the strongest absorption falls back to 0.00 per μm, at 4.24 eV.", "Up to 11 eV, the mean ε₂, smoothed by 0.1 eV, has 5 peaks, of which the lowest in energy and the most prominent are 3.1 at 4.6 eV, 1.6 at 5.9 eV, 4.7 at 7.0 eV and 0.91 at 8.3 eV.", "A weaker band lies below the main absorption, and the onset at 1 per μm may be either's.", "The remaining notes are on the crystal's structure and ground state.", "Its volume ends 8% smaller than in the measured structure from which it began. The calculation leaves out thermal and zero-point expansion."]}, "run_times": {"this_property": ["HSE06 single point with band energies (66 atoms, 20 k-points, bands at 7 k-points): 70 s on 32 vCPUs (Intel Xeon).", "r²SCAN+rVV10 single point with independent-particle optics (66 atoms, 30 k-points, 267 bands, k·p interpolation between the k-points): 97 s on 16 vCPUs (AMD EPYC).", "r²SCAN+rVV10 single point with independent-particle optics (66 atoms, 30 k-points, 1 k-point for the optics, 92 empty bands): 43 s on 16 vCPUs (Intel Xeon).", "Together these used 75 vCPU-minutes."]}}